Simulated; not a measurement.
{"formula": "Y6MgSi2S14", "space_group": "P3", "property": "Raman spectrum", "method": {"name": "harmonic modes at Γ, from force constants, Born charges and Raman tensors by perturbation theory in r²SCAN, with Placzek's formula for a powder's areas at 532 nm and 300 K, off resonance", "program": "The DFT code, with our own scripts for the modes, their symmetries and their areas", "known_error": "In our tests on 40 insulators, half of 110 measured Raman lines were met within 1.4%, and nine in ten within 7%; the line of largest area was the one that is measured strongest in 8 of 10 crystals (whose spectra we took from memory), and no efficiency was set against a measured one."}, "notes": ["Strongest means of largest area. Widths aren't calculated, and a narrow line may stand taller.", "Only a few kinds of bond are examined in naming a mode's motion, so it may also stretch others.", "Stability away from Γ wasn't calculated.", "The remaining notes are on the crystal's structure and ground state.", "The gap in r²SCAN is typically 20 to 30% too narrow, by our tests."], "caution": "Some of these results are doubtful; see the notes after them.", "structure": {"cell": {"a": 9.882, "c": 5.663}, "sites": [["Y", "3d", 0.1291, 0.3574, 0], ["Y", "3d", 0.3589, 0.2297, 0.5063], ["Mg", "1a", 0, 0, 0.282], ["Si", "1b", "1/3", "2/3", 0.4109], ["Si", "1c", "2/3", "1/3", 0.9195], ["S", "1b", "1/3", "2/3", 0.7812], ["S", "1c", "2/3", "1/3", 0.2891], ["S", "3d", 0.0905, 0.2504, 0.5258], ["S", "3d", 0.107, 0.5846, 0.2632], ["S", "3d", 0.2502, 0.1575, 0.0425], ["S", "3d", 0.5222, 0.1073, 0.77]], "relaxed_in": "r²SCAN", "starting_structure": "a calculated one from the Materials Project"}, "values": {"lines_allowed_by_symmetry": 44, "strongest_line_cm-1": 403, "strongest_line_percent_of_area": 28, "strongest_line_efficiency_1e-9_per_cm_per_sr": 360, "total_efficiency_1e-9_per_cm_per_sr": 1300, "lines": [{"frequency_cm-1": 63, "symmetry": "A", "area_percent_of_strongest": 5, "kinetic_energy_and_motion": "Y 75%, S 24%"}, {"frequency_cm-1": 96, "symmetry": "E", "area_percent_of_strongest": 2, "kinetic_energy_and_motion": "Y 85%"}, {"frequency_cm-1": 104, "symmetry": "E", "area_percent_of_strongest": 4, "kinetic_energy_and_motion": "Y 80%, S 17%"}, {"frequency_cm-1": 107, "symmetry": "E", "area_percent_of_strongest": 2, "kinetic_energy_and_motion": "Y 79%, S 17%"}, {"frequency_cm-1": 107, "symmetry": "A", "area_percent_of_strongest": 3, "kinetic_energy_and_motion": "Y 74%, S 16%"}, {"frequency_cm-1": 111, "symmetry": "A", "area_percent_of_strongest": 2, "kinetic_energy_and_motion": "Y 79%, S 17%"}, {"frequency_cm-1": 128, "symmetry": "A", "area_percent_of_strongest": 21, "kinetic_energy_and_motion": "S 57%, Y 27%"}, {"frequency_cm-1": 134, "symmetry": "E", "area_percent_of_strongest": 5, "kinetic_energy_and_motion": "Y 78%, S 17%"}, {"frequency_cm-1": 135, "symmetry": "E", "area_percent_of_strongest": 6, "kinetic_energy_and_motion": "Y 77%, S 19%"}, {"frequency_cm-1": 149, "symmetry": "E", "area_percent_of_strongest": 21, "kinetic_energy_and_motion": "S 57%, Y 27%"}, {"frequency_cm-1": 156, "symmetry": "A", "area_percent_of_strongest": 8, "kinetic_energy_and_motion": "Y 59%, S 34%"}, {"frequency_cm-1": 159, "symmetry": "E", "area_percent_of_strongest": 13, "kinetic_energy_and_motion": "S 67%, Y 23%"}, {"frequency_cm-1": 162, "symmetry": "A", "area_percent_of_strongest": 6, "kinetic_energy_and_motion": "Y 57%, S 37%"}, {"frequency_cm-1": 164, "symmetry": "E", "area_percent_of_strongest": 11, "kinetic_energy_and_motion": "S 63%, Y 20%, Si 17%"}, {"frequency_cm-1": 181, "symmetry": "A", "area_percent_of_strongest": "<1", "kinetic_energy_and_motion": "S 62%, Y 27%"}, {"frequency_cm-1": 186, "symmetry": "E", "area_percent_of_strongest": 9, "kinetic_energy_and_motion": "S 91%; turns SiS₄ groups"}, {"frequency_cm-1": 195, "symmetry": "A", "area_percent_of_strongest": 7, "kinetic_energy_and_motion": "Y 72%, S 23%"}, {"frequency_cm-1": 195, "symmetry": "E", "area_percent_of_strongest": 3, "kinetic_energy_and_motion": "S 76%, Y 20%"}, {"frequency_cm-1": 199, "symmetry": "A", "area_percent_of_strongest": 1, "kinetic_energy_and_motion": "S 61%, Y 18%, Mg 17%"}, {"frequency_cm-1": 200, "symmetry": "E", "area_percent_of_strongest": 7, "kinetic_energy_and_motion": "S 87%"}, {"frequency_cm-1": 209, "symmetry": "E", "area_percent_of_strongest": 5, "kinetic_energy_and_motion": "S 90%"}, {"frequency_cm-1": 214, "symmetry": "A", "area_percent_of_strongest": "<1", "kinetic_energy_and_motion": "S 85%; turns SiS₄ groups"}, {"frequency_cm-1": 224, "symmetry": "A", "area_percent_of_strongest": 1, "kinetic_energy_and_motion": "S 85%; turns SiS₄ groups"}, {"frequency_cm-1": 232, "symmetry": "E", "area_percent_of_strongest": 12, "kinetic_energy_and_motion": "S 89%"}, {"frequency_cm-1": 235, "symmetry": "E", "area_percent_of_strongest": 18, "kinetic_energy_and_motion": "S 90%; bends SiS₄ groups"}, {"frequency_cm-1": 243, "symmetry": "E", "area_percent_of_strongest": 24, "kinetic_energy_and_motion": "S 89%"}, {"frequency_cm-1": 244, "symmetry": "A", "area_percent_of_strongest": 2, "kinetic_energy_and_motion": "S 82%"}, {"frequency_cm-1": 247, "symmetry": "A", "area_percent_of_strongest": 5, "kinetic_energy_and_motion": "S 92%"}, {"frequency_cm-1": 268, "symmetry": "A", "area_percent_of_strongest": "<1", "kinetic_energy_and_motion": "S 68%, Mg 26%; stretches Mg–S"}, {"frequency_cm-1": 275, "symmetry": "E", "area_percent_of_strongest": 1, "kinetic_energy_and_motion": "S 80%"}, {"frequency_cm-1": 276, "symmetry": "A", "area_percent_of_strongest": 3, "kinetic_energy_and_motion": "S 77%, Mg 17%"}, {"frequency_cm-1": 282, "symmetry": "E", "area_percent_of_strongest": 11, "kinetic_energy_and_motion": "S 93%"}, {"frequency_cm-1": 288, "symmetry": "A", "area_percent_of_strongest": 6, "kinetic_energy_and_motion": "S 93%"}, {"frequency_cm-1": 298, "symmetry": "E", "area_percent_of_strongest": 5, "kinetic_energy_and_motion": "S 77%, Mg 20%; stretches Mg–S"}, {"frequency_cm-1": 303, "symmetry": "A", "area_percent_of_strongest": 4, "kinetic_energy_and_motion": "S 83%; bends SiS₄ groups"}, {"frequency_cm-1": 309, "symmetry": "E", "area_percent_of_strongest": 8, "kinetic_energy_and_motion": "S 94%"}, {"frequency_cm-1": 315, "symmetry": "A", "area_percent_of_strongest": 1, "kinetic_energy_and_motion": "S 86%; bends SiS₄ groups"}, {"frequency_cm-1": 336, "symmetry": "E", "area_percent_of_strongest": 4, "kinetic_energy_and_motion": "S 51%, Mg 44%; stretches Mg–S"}, {"frequency_cm-1": 401, "symmetry": "A", "area_percent_of_strongest": 6, "kinetic_energy_and_motion": "S 99%; stretches Si–S symmetrically"}, {"frequency_cm-1": 403, "symmetry": "A", "area_percent_of_strongest": 100, "kinetic_energy_and_motion": "S 100%; stretches Si–S symmetrically"}, {"frequency_cm-1": 503, "symmetry": "E", "area_percent_of_strongest": "<1", "kinetic_energy_and_motion": "Si 60%, S 40%; stretches Si–S antisymmetrically"}, {"frequency_cm-1": 523, "symmetry": "E", "area_percent_of_strongest": 5, "kinetic_energy_and_motion": "Si 60%, S 40%; stretches Si–S antisymmetrically"}, {"frequency_cm-1": 561, "symmetry": "A", "area_percent_of_strongest": 2, "kinetic_energy_and_motion": "Si 60%, S 40%; stretches Si–S antisymmetrically"}, {"frequency_cm-1": 567, "symmetry": "A", "area_percent_of_strongest": "<1", "kinetic_energy_and_motion": "Si 62%, S 38%; stretches Si–S antisymmetrically"}], "optical_modes_by_where_symmetry_allows_them": {"Raman and infrared": "22A + 22E"}, "mean_electronic_permittivity": 6.39}, "ground_state": {"method": "r²SCAN", "program": "dft", "energy_above_hull_meV_per_atom": 0, "magnetic_order": "none"}, "notes_on_the_results": {"notes": ["In the vibration at 403 cm⁻¹, with the largest move of an atom taken as 0.1 Å, the first-order changes of length include +0.05 to +0.10 Å for Si–S (2.09 to 2.13 Å long, and changing most at 2.13) and −0.06 to +0.01 Å for Y–S (2.74 to 3.18 Å long, and changing most at 2.99).", "For the three strongest lines, the sites with at least 15% of the kinetic energy are: S4 (56%), S6 (20%) and S1 (17%) in the A line at 403 cm⁻¹; S6 (34%), S5 (21%) and S3 (18%) in the E line at 243 cm⁻¹; Y1 (21%), S4 (19%) and S3 (15%) in the E line at 149 cm⁻¹. An element's sites are numbered in the structure's order.", "With a least direct gap of only 2.63 eV in r²SCAN, the Raman strengths are rough, and in our test a gap of 1.2 eV gave ZnO the wrong strongest line. They grow fast as a gap narrows, so any error in the gap shows in them, and a laser of 2.33 eV that is near the real gap, or above it, gives other strengths, by resonance.", "Polar modes are given at their transverse frequencies, with only the Raman area that is scattered within about 15 cm⁻¹ of those. Their longitudinal and oblique waves scatter at other frequencies, up to 581 cm⁻¹, and are left out of the lines, the total and the shares."]}, "run_times": {"this_property": ["r²SCAN DFPT Γ-point phonons, permittivity and Born charges with their ground state (23 atoms, 36 k-points, further k-points of its own for the field's response): 2.6 min on 16 vCPUs (Intel Xeon).", "r²SCAN DFPT Raman tensors and χ⁽²⁾ with their ground state (23 atoms, 36 k-points, 45-point k-mesh for the density and further k-points of its own for the field's response): 3.9 min on 16 vCPUs (Intel Xeon).", "Together these used 1.7 vCPU-hours."]}}